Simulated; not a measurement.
{"formula": "Ti2GeSi", "space_group": "P2_1/m", "property": "dilute substitutional solute", "of": {"solute": "Ru"}, "method": {"name": "r²SCAN supercell, relaxed in a fixed cell and corrected for its strain", "program": "dft", "known_error": "In pure non-magnetic metals, plain r²SCAN missed 22 measured heats of solution by 0.13 eV on average and up to 0.5, 32 changes of volume by 0.6 Å³ and up to 3.8, with transition metals' the worst, and 18 bindings with a vacancy by 0.07 eV and up to 0.2, and all three heats at saturation were 0.3 to 0.7 eV too high; no compound was checked."}, "notes": ["One atom of Ru took the place of one of Ti or Si or Ge in a supercell of 64 atoms that repeats every 10.1 Å, and the atoms were relaxed in the fixed cell. Each of four unlike sites was calculated.", "No site between the atoms was calculated. Each relaxation kept its starting symmetry, so a lower form with less would have been missed. Zero-point motion and the entropy of vibrations are left out.", "An element's sites are numbered in the order in which the structure lists them."], "structure": {"cell": {"a": 5.04, "b": 3.675, "c": 6.623, "beta": 90.23}, "sites": [["Ti", "2e", 0.126, 0.25, 0.1672], ["Ti", "2e", 0.3637, 0.25, 0.6872], ["Ge", "2e", 0.8379, 0.25, 0.5505], ["Si", "2e", 0.6421, 0.25, 0.043]], "relaxed_in": "r²SCAN", "starting_structure": "an ordered model of a disordered alloy, made by putting other elements into a structure from the Materials Project or the Crystallography Open Database and relaxing it with the learned potential PET-OMat"}, "values": {"replaces": "Ti", "site": ["Ti", "2e", 0.126, 0.25, 0.1672], "heat_of_solution_from_its_element_eV": 0.24, "chemical_potential_of_the_replaced_atom_for_that_heat_from_its_element_eV": -1.33, "heat_of_solution_at_saturation_eV": 1.43, "change_of_volume_Å3_per_solute_atom": -2.1}, "ground_state": {"method": "r²SCAN", "program": "dft", "energy_above_hull_meV_per_atom": 15, "magnetic_order": "none"}, "notes_on_the_results": {"notes": ["Its heat of solution on Ti1 is 0.24 eV, counted from hcp Ru (space group P6_3/mmc). That is for the growth of the host that favours the solute most, with a chemical potential, counted from the element at 0 K, of −1.33 eV for Ti, in equilibrium with elemental Ge and solid TiSi from the Materials Project. It would be 0.28 eV on Ti2, 1.06 eV on Si and 1.08 eV on Ge, in the growth that favours each. At saturation the heat on Ti1 is 1.43 eV, with chemical potentials, counted from the elements at 0 K, of −1.18 eV for Ru and −1.33 eV for Ti, in equilibrium with elemental Ge and solid TiRuSi from the Materials Project. The higher that is, the less dissolves.", "Relaxing moves the nearest atoms: 4 Si by 0.03 Å inwards on average; 3 Ge by between 0.10 Å inwards and 0.03 Å outwards. By the cell's stress and the host's bulk modulus, each atom of Ru would shrink the crystal by 2.1 Å³, or 14% of a mean atom's volume. The Ru has next to no moment."]}, "run_times": {"this_property": ["Choice of a supercell: 3 s on 16 vCPUs (AMD EPYC).", "r²SCAN single point, 11 runs: from 10 s (8 atoms, 1,152 k-points) to 4.2 min (64 atoms, 144 k-points) on 16 vCPUs (AMD EPYC), summing to 19 min.", "r²SCAN relaxation in a fixed cell, 8 runs (64 atoms, 18 k-points): from 42 s (4 steps) to 74 s (6 steps) on 16 vCPUs (AMD EPYC), summing to 7.6 min.", "Together these used 7.2 vCPU-hours.", "Its runs, timed or not, include those on the perfect crystal, but not any shared ones behind its elements' energies and its competing phases."]}}